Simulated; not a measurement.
{"formula": "C12H13N3O3", "space_group": "P-1", "property": "band gap under pressure", "method": {"name": "r²SCAN+rVV10, from cells of slightly less and more volume with the shape and atoms relaxed, at 0 K", "program": "dft", "known_error": "In our tests of r²SCAN on nine mostly stiff crystals without moments, the gap's dE/d ln V was on average 1.0 eV from the measured one and its dE/dP 7 meV per GPa, though a soft crystal's error per GPa can be many times that."}, "notes": ["Its molecules, chains or layers are only weakly bound to one another, so the modulus, and any slope per GPa, is rough."], "caution": "Some of these results are doubtful; see the notes after them.", "structure": {"cell": {"a": 6.61, "b": 8.842, "c": 9.577, "alpha": 95.72, "beta": 101.54, "gamma": 92.63}, "sites": [["C", "2i", 0.1641, 0.2272, 0.0653], ["C", "2i", 0.17, 0.1197, 0.1617], ["C", "2i", 0.2245, 0.3795, 0.1133], ["C", "2i", 0.1904, 0.8893, 0.3769], ["C", "2i", 0.1857, 0.6923, 0.5459], ["C", "2i", 0.235, 0.1627, 0.3097], ["C", "2i", 0.2399, 0.0508, 0.411], ["C", "2i", 0.2905, 0.4233, 0.2598], ["C", "2i", 0.2274, 0.6706, 0.6862], ["C", "2i", 0.2948, 0.3168, 0.3572], ["C", "2i", 0.2793, 0.9608, 0.6152], ["C", "2i", 0.3209, 0.9335, 0.7568], ["H", "2i", 0.1115, 0.1921, 0.9517], ["H", "2i", 0.1146, 0.2961, 0.7602], ["H", "2i", 0.1245, 0.0013, 0.1237], ["H", "2i", 0.1325, 0.6027, 0.4592], ["H", "2i", 0.2228, 0.4634, 0.038], ["H", "2i", 0.2158, 0.5589, 0.7222], ["H", "2i", 0.2788, 0.2552, 0.6731], ["H", "2i", 0.3399, 0.5416, 0.2971], ["H", "2i", 0.3462, 0.3518, 0.4711], ["H", "2i", 0.3037, 0.7707, 0.1391], ["H", "2i", 0.3312, 0.7712, 0.8968], ["H", "2i", 0.3792, 0.0232, 0.843], ["H", "2i", 0.4792, 0.286, 0.8787], ["O", "2i", 0.1365, 0.8028, 0.2606], ["O", "2i", 0.2546, 0.3293, 0.7514], ["O", "2i", 0.3956, 0.7563, 0.0709], ["N", "2i", 0.2142, 0.837, 0.5096], ["N", "2i", 0.2942, 0.0893, 0.5548], ["N", "2i", 0.2954, 0.791, 0.7893]], "relaxed_in": "r²SCAN+rVV10", "starting_structure": "a measured one from the Crystallography Open Database"}, "values": {"gap_slope_with_pressure_meV_per_GPa": -89.8, "gap_slope_with_log_volume_eV": 1.21, "least_direct_gap_slope_with_log_volume_eV": -0.05, "hydrostatic_bulk_modulus_GPa": 13.5}, "ground_state": {"method": "r²SCAN+rVV10", "program": "dft", "energy_above_hull_meV_per_atom": 179, "band_gap_eV": 1.73, "magnetic_order": "none"}, "notes_on_the_results": {"notes": ["With 2% less and more volume (steps of 0.02 in ln V), and the shape and atoms relaxed, the pressure changes by +0.29 and −0.25 GPa, which is a bulk modulus of 13.5 GPa. Each 1% of volume changes a by 0.39%, b by 0.39% and c by 0.11%, and the angles too.", "The r²SCAN+rVV10 gap changes by −24 meV when squeezed and by +24 meV when stretched, so dE/d ln V is 1.21 eV and dE/dP is −89.8 meV per GPa.", "The least direct gap changes by 0 meV when squeezed and by −1 meV when stretched, so its dE/d ln V is −0.05 eV and its dE/dP is 3.6 meV per GPa.", "A slope of under 1 eV in the volume is within the method's error, so even its sign is unsure.", "The remaining notes are on the crystal's structure and ground state.", "Its volume ends 7% smaller than in the measured structure from which it began. The calculation leaves out thermal and zero-point expansion.", "In our tests on crystals of molecules, so narrow a gap in r²SCAN+rVV10 was typically 25 to 40% narrower than HSE06's, which may itself be too narrow."]}, "run_times": {"this_property": ["r²SCAN+rVV10 relaxation in a fixed cell, 11 runs (62 atoms, 72 k-points): from 23 s (1 step) to 2.6 min (10 steps) on 16 vCPUs (Intel Xeon), summing to 15 min.", "r²SCAN+rVV10 single point with band energies, 3 runs (62 atoms, 24 k-points, bands at 38 k-points): 11 to 37 s each on 16 vCPUs (Intel Xeon), summing to 74 s.", "Together these used 4.4 vCPU-hours."]}}